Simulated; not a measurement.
{"material": "amorphous HfO₂ on InSb", "family": "amorphous insulators on silicon, germanium and other cubic channels", "design": {"channel": "InSb", "host": "Hf", "guest": null, "share": 0.2, "nitrogen": 0}, "what": "one periodic stack of amorphous HfO₂ and InSb(001), with two interfaces", "formula": "Hf58In48O128Sb40", "method": "A stack is periodic, with two abrupt interfaces on InSb(001), and has no native oxide, interlayer, hydrogen or fixed charge. Both of the channel's faces end in In. The insulator has just enough extra anions to take the electrons of the faces' cut bonds. The insulator was melted and quenched between the faces by the learned potential PET-MAD, with every mass set to 25 u, under restraints that keep the channel whole, its back bonds free of anions, the anions apart and the film unpolarised. Then r²SCAN relaxed it for up to about eight steps at one k-point, with the channel's inner planes held, and lined up the two sides by the potentials at their atoms. The insulator's edges are medians over 6 cells of the glass alone, which PET-MAD quenched and r²SCAN relaxed. They are from PBE0 with 1/ε∞ of exact exchange, in one snapshot of PET-MAD's zero-point and 300 K vibrations. The channel's edges are HSE06's at r²SCAN's lattice, with the valence edge raised as spin–orbit coupling raises r²SCAN's. The code is our DFT code, but for the channel's lattice and spin–orbit shift and the glass's ε∞, which are VASP's.", "check_against_measurements": {"summary": "This method failed its check, against internal photoemission from one group on 12 channels and photoemission from seven groups on silicon. Between channels, a change in the insulator's conduction edge over the channel's valence edge was 0.68 eV off (root mean square), where 0.5 was allowed and predicting no change gives 0.70. A change of insulator was 0.69 eV off for electrons, against 0.64, and 0.87 for holes, against 0.92. Without silica, both were about twice as far off as predicting no change. Against internal photoemission, the conduction edges of insulators other than silica lay 0.5 eV too low on silicon, on average, and 0.5 eV too high on germanium. Barriers for holes were 0.7 eV too high on average, and Al₂O₃'s and HfO₂'s on silicon 0.9 to 2.3 eV too high. Nine of the alloy channels weren't compared, SiGe among them. The channel's gap, which the barrier for electrons subtracts, is unchecked, as are the density, the permittivity and the bonds.", "properties": {}}, "caveats": ["The potential feels no long-range field, and it sets where the ions near the interface end up, and so the interface's dipole. Melting eight pairs again in r²SCAN moved their mean barriers by up to 0.7 eV, and the standard errors leave that out.", "A stack has a gap if r²SCAN gives it over 0.3 eV at its one k-point. The others are averaged in, and the mean is unsound if they are the majority.", "By our own rule, a cell is partly crystallised if its cations' strongest Bragg peak is over half a perfect crystal's. Glassy ones have 0.15 to 0.4 of it, and some lie between.", "The hybrid's gaps of these glasses can miss those of real films by about 2 eV either way. Silica's is 9.9 eV against a measured 8.9 (Afanas'ev and Stesmans, 2000)."], "caution": "Some of these results are doubtful; see the notes after them.", "this_stack": {"electron_barrier_ev": 3.292, "hole_barrier_ev": 2.926, "r2scan_gap_at_one_k_point_ev": 0.814}, "mean_of_all_stacks": {"electron_barrier_ev": 3.349, "hole_barrier_ev": 2.868, "percent_with_a_gap": 100.0}, "partly_crystallised": false, "strongest_bragg_peak_of_the_cations": 0.217, "mean_atom_of_the_channel_faces": {"bonds_to_insulator_anions": 2.375, "bonds_to_insulator_cations": 0.125, "bonds_along_the_face": 0.125, "share_with_under_four_bonds": 0.062}, "largest_force_left_ev_angstrom": 0.284, "quench_ps": 13.8, "structure_from_learned_potential": {"lattice_angstrom": [[13.113, 0.0, 0.0], [0.0, 13.113, 0.0], [0.0, 0.0, 32.407]], "sites_fractional": [["In", 0.0497, 0.0204, 0.5078], ["In", 0.1932, 0.2848, 0.5177], ["In", 0.9811, 0.4619, 0.51], ["In", 0.2636, 0.753, 0.5], ["In", 0.491, 0.0239, 0.5054], ["In", 0.73, 0.2113, 0.5119], ["In", 0.5272, 0.5147, 0.5099], ["In", 0.7449, 0.7305, 0.4865], ["Sb", 0.1057, 0.3679, 0.4458], ["Sb", 0.3562, 0.1496, 0.4628], ["Sb", 0.1363, 0.88, 0.4521], ["Sb", 0.3811, 0.6121, 0.4567], ["Sb", 0.6282, 0.3626, 0.4618], ["Sb", 0.8789, 0.1085, 0.4624], ["Sb", 0.613, 0.8812, 0.4551], ["Sb", 0.8917, 0.6089, 0.4525], ["In", 0.984, 0.233, 0.4033], ["In", 0.2613, 0.0123, 0.4052], ["In", 0.0031, 0.7514, 0.4043], ["In", 0.2455, 0.4957, 0.405], ["In", 0.4957, 0.2464, 0.4072], ["In", 0.7482, 0.9974, 0.4062], ["In", 0.498, 0.7474, 0.4053], ["In", 0.7485, 0.4953, 0.406], ["Sb", 0.125, 0.125, 0.3541], ["Sb", 0.375, 0.375, 0.3541], ["Sb", 0.125, 0.625, 0.3541], ["Sb", 0.375, 0.875, 0.3541], ["Sb", 0.625, 0.125, 0.3541], ["Sb", 0.875, 0.375, 0.3541], ["Sb", 0.625, 0.625, 0.3541], ["Sb", 0.875, 0.875, 0.3541], ["In", 0.0, 0.0, 0.3035], ["In", 0.25, 0.25, 0.3035], ["In", 0.0, 0.5, 0.3035], ["In", 0.25, 0.75, 0.3035], ["In", 0.5, 0.0, 0.3035], ["In", 0.75, 0.25, 0.3035], ["In", 0.5, 0.5, 0.3035], ["In", 0.75, 0.75, 0.3035], ["Sb", 0.125, 0.375, 0.2529], ["Sb", 0.375, 0.125, 0.2529], ["Sb", 0.125, 0.875, 0.2529], ["Sb", 0.375, 0.625, 0.2529], ["Sb", 0.625, 0.375, 0.2529], ["Sb", 0.875, 0.125, 0.2529], ["Sb", 0.625, 0.875, 0.2529], ["Sb", 0.875, 0.625, 0.2529], ["In", 0.0, 0.25, 0.2023], ["In", 0.25, 0.0, 0.2023], ["In", 0.0, 0.75, 0.2023], ["In", 0.25, 0.5, 0.2023], ["In", 0.5, 0.25, 0.2023], ["In", 0.75, 0.0, 0.2023], ["In", 0.5, 0.75, 0.2023], ["In", 0.75, 0.5, 0.2023], ["Sb", 0.125, 0.125, 0.1517], ["Sb", 0.375, 0.375, 0.1517], ["Sb", 0.125, 0.625, 0.1517], ["Sb", 0.375, 0.875, 0.1517], ["Sb", 0.625, 0.125, 0.1517], ["Sb", 0.875, 0.375, 0.1517], ["Sb", 0.625, 0.625, 0.1517], ["Sb", 0.875, 0.875, 0.1517], ["In", 0.0117, 0.9887, 0.1036], ["In", 0.257, 0.2404, 0.0988], ["In", 0.9998, 0.499, 0.1021], ["In", 0.2644, 0.7358, 0.104], ["In", 0.5102, 0.9929, 0.1003], ["In", 0.7519, 0.2492, 0.1004], ["In", 0.5038, 0.5005, 0.1014], ["In", 0.743, 0.7547, 0.0997], ["Sb", 0.1143, 0.3616, 0.0518], ["Sb", 0.401, 0.1264, 0.0498], ["Sb", 0.1442, 0.8646, 0.0581], ["Sb", 0.3956, 0.6339, 0.0475], ["Sb", 0.6354, 0.3857, 0.0497], ["Sb", 0.8863, 0.1165, 0.0568], ["Sb", 0.6282, 0.8792, 0.04], ["Sb", 0.8712, 0.6235, 0.054], ["In", 0.0034, 0.2254, 0.9987], ["In", 0.2876, 0.9713, 0.0103], ["In", 0.0142, 0.7431, 0.0124], ["In", 0.2778, 0.4698, 0.0214], ["In", 0.5279, 0.2535, 0.9975], ["In", 0.7406, 0.0464, 0.0003], ["In", 0.5012, 0.7605, 0.9834], ["In", 0.8008, 0.4635, 0.0009], ["O", 0.9468, 0.8176, 0.8078], ["Hf", 0.2418, 0.1466, 0.7081], ["Hf", 0.9116, 0.6816, 0.8448], ["Hf", 0.3962, 0.8244, 0.5922], ["Hf", 0.117, 0.7925, 0.5789], ["O", 0.0562, 0.8309, 0.6353], ["O", 0.9964, 0.0933, 0.8263], ["Hf", 0.875, 0.6489, 0.5836], ["Hf", 0.438, 0.8487, 0.7016], ["O", 0.0881, 0.788, 0.7262], ["O", 0.219, 0.7256, 0.7887], ["Hf", 0.9688, 0.5729, 0.9294], ["Hf", 0.0086, 0.4927, 0.6567], ["Hf", 0.8662, 0.0142, 0.6992], ["O", 0.5015, 0.6134, 0.8296], ["O", 0.1396, 0.1949, 0.7516], ["Hf", 0.7665, 0.4681, 0.879], ["O", 0.8521, 0.5733, 0.8005], ["O", 0.8267, 0.1874, 0.785], ["O", 0.8912, 0.8543, 0.7084], ["O", 0.1681, 0.6711, 0.6127], ["O", 0.2707, 0.0588, 0.5995], ["Hf", 0.1387, 0.1372, 0.5949], ["O", 0.4048, 0.194, 0.7495], ["O", 0.0384, 0.6892, 0.8895], ["Hf", 0.6136, 0.2496, 0.6195], ["Hf", 0.8142, 0.5536, 0.7391], ["Hf", 0.7275, 0.3088, 0.7995], ["Hf", 0.1674, 0.1026, 0.9346], ["O", 0.9171, 0.5299, 0.8693], ["O", 0.6156, 0.562, 0.7667], ["O", 0.036, 0.612, 0.9797], ["O", 0.7883, 0.9518, 0.7659], ["Hf", 0.6522, 0.0036, 0.5794], ["Hf", 0.5184, 0.6261, 0.8935], ["O", 0.7999, 0.976, 0.5747], ["O", 0.9216, 0.6707, 0.734], ["Hf", 0.7766, 0.2488, 0.9418], ["O", 0.8627, 0.3145, 0.9847], ["O", 0.9682, 0.7768, 0.5653], ["O", 0.3705, 0.5369, 0.782], ["Hf", 0.1027, 0.3471, 0.7443], ["O", 0.093, 0.1923, 0.8837], ["Hf", 0.168, 0.6974, 0.8501], ["O", 0.5127, 0.9802, 0.7078], ["O", 0.8492, 0.7979, 0.6323], ["Hf", 0.4092, 0.0701, 0.618], ["O", 0.6272, 0.0804, 0.6304], ["O", 0.4435, 0.9448, 0.8935], ["Hf", 0.5387, 0.3533, 0.8817], ["Hf", 0.614, 0.6937, 0.567], ["Hf", 0.7162, 0.7475, 0.9032], ["O", 0.1176, 0.4402, 0.8482], ["Hf", 0.979, 0.7485, 0.6765], ["O", 0.6277, 0.6352, 0.508], ["O", 0.2145, 0.7508, 0.9096], ["O", 0.4431, 0.6833, 0.731], ["O", 0.193, 0.0897, 0.9924], ["O", 0.7218, 0.9506, 0.6813], ["O", 0.8208, 0.0523, 0.8581], ["O", 0.6805, 0.5969, 0.8709], ["O", 0.3222, 0.1435, 0.9183], ["Hf", 0.6402, 0.6856, 0.8106], ["O", 0.6162, 0.683, 0.9425], ["Hf", 0.4297, 0.492, 0.6188], ["O", 0.1378, 0.4357, 0.5294], ["Hf", 0.2131, 0.8748, 0.7422], ["O", 0.1516, 0.6783, 0.534], ["Hf", 0.5124, 0.1724, 0.7934], ["O", 0.9007, 0.4687, 0.7014], ["O", 0.5862, 0.7715, 0.8672], ["Hf", 0.8863, 0.281, 0.5901], ["O", 0.1671, 0.1998, 0.6567], ["Hf", 0.3273, 0.2957, 0.938], ["Hf", 0.6751, 0.4988, 0.6332], ["O", 0.2276, 0.4058, 0.7767], ["O", 0.9685, 0.271, 0.7219], ["O", 0.2777, 0.319, 0.7063], ["O", 0.4799, 0.9797, 0.5689], ["O", 0.2853, 0.7987, 0.69], ["O", 0.0144, 0.122, 0.9495], ["O", 0.7218, 0.7107, 0.7527], ["Hf", 0.5016, 0.8928, 0.8361], ["Hf", 0.2231, 0.3478, 0.6424], ["Hf", 0.9829, 0.1692, 0.7729], ["O", 0.5636, 0.3942, 0.6124], ["Hf", 0.8373, 0.3165, 0.6959], ["O", 0.1382, 0.1378, 0.531], ["Hf", 0.0957, 0.6447, 0.7513], ["O", 0.9314, 0.3561, 0.6403], ["Hf", 0.7379, 0.0629, 0.8036], ["O", 0.3742, 0.8688, 0.9739], ["Hf", 0.5132, 0.458, 0.7889], ["O", 0.483, 0.2664, 0.9322], ["Hf", 0.2515, 0.6638, 0.6652], ["O", 0.6727, 0.1891, 0.9852], ["Hf", 0.1138, 0.3402, 0.8973], ["O", 0.0089, 0.8409, 0.9642], ["O", 0.0417, 0.4927, 0.7608], ["O", 0.1483, 0.9589, 0.7851], ["O", 0.5805, 0.7807, 0.6883], ["O", 0.1215, 0.4138, 0.6894], ["O", 0.47, 0.2271, 0.8524], ["O", 0.3817, 0.351, 0.6413], ["O", 0.1275, 0.8443, 0.8507], ["O", 0.3762, 0.7005, 0.6273], ["O", 0.0494, 0.6322, 0.8147], ["Hf", 0.4545, 0.1022, 0.8883], ["O", 0.1791, 0.2691, 0.9493], ["O", 0.6684, 0.6711, 0.6264], ["Hf", 0.7004, 0.8139, 0.649], ["O", 0.6589, 0.1874, 0.829], ["O", 0.8235, 0.5043, 0.939], ["Hf", 0.628, 0.0707, 0.6964], ["O", 0.2114, 0.9493, 0.9249], ["O", 0.6459, 0.9654, 0.841], ["O", 0.7639, 0.7294, 0.5515], ["O", 0.902, 0.3433, 0.5369], ["O", 0.3752, 0.7978, 0.8459], ["O", 0.987, 0.5601, 0.5622], ["O", 0.3136, 0.5048, 0.5785], ["O", 0.8341, 0.3837, 0.8332], ["Hf", 0.9501, 0.1188, 0.8889], ["O", 0.9702, 0.0429, 0.7414], ["O", 0.5023, 0.4824, 0.9093], ["O", 0.6239, 0.0983, 0.7597], ["O", 0.7858, 0.1534, 0.6958], ["O", 0.0817, 0.6226, 0.6849], ["O", 0.5325, 0.5588, 0.5743], ["O", 0.4881, 0.1903, 0.5959], ["Hf", 0.1694, 0.5467, 0.5685], ["O", 0.0357, 0.4358, 0.9298], ["O", 0.0144, 0.9696, 0.8877], ["O", 0.2336, 0.6058, 0.7278], ["O", 0.4879, 0.767, 0.5516], ["O", 0.4172, 0.9172, 0.6422], ["O", 0.2668, 0.8353, 0.5597], ["O", 0.125, 0.456, 0.6165], ["O", 0.0594, 0.9588, 0.5689], ["O", 0.4602, 0.0446, 0.826], ["O", 0.8843, 0.2532, 0.8987], ["Hf", 0.2808, 0.4566, 0.8328], ["O", 0.2707, 0.3747, 0.8904], ["O", 0.3725, 0.1492, 0.6709], ["O", 0.5739, 0.2212, 0.6811], ["O", 0.7712, 0.3848, 0.7469], ["O", 0.4291, 0.409, 0.8379], ["O", 0.6877, 0.3513, 0.9109], ["O", 0.9272, 0.6231, 0.6415], ["O", 0.7148, 0.56, 0.6915], ["O", 0.6312, 0.8565, 0.599], ["O", 0.9349, 0.0081, 0.647], ["Hf", 0.979, 0.4588, 0.8164], ["O", 0.3126, 0.5182, 0.6655], ["O", 0.7757, 0.5273, 0.59], ["O", 0.5892, 0.0922, 0.9133], ["O", 0.6383, 0.4159, 0.8379], ["O", 0.7383, 0.2285, 0.5789], ["O", 0.015, 0.3169, 0.7979], ["Hf", 0.0889, 0.8503, 0.9151], ["O", 0.2339, 0.0007, 0.7092], ["O", 0.4544, 0.4191, 0.7291], ["O", 0.7715, 0.7545, 0.8335], ["Hf", 0.3086, 0.4728, 0.7285], ["O", 0.2077, 0.2729, 0.5849], ["Hf", 0.3823, 0.7059, 0.7909], ["O", 0.3638, 0.8535, 0.7595], ["Hf", 0.9247, 0.9162, 0.5993], ["Hf", 0.7075, 0.0106, 0.897], ["Hf", 0.3384, 0.8385, 0.9132], ["O", 0.7301, 0.354, 0.6507], ["Hf", 0.8388, 0.8082, 0.7626], ["O", 0.537, 0.7885, 0.7909], ["Hf", 0.4373, 0.2782, 0.698], ["O", 0.9872, 0.1746, 0.5919], ["O", 0.5732, 0.3149, 0.7769], ["Hf", 0.5796, 0.6353, 0.709], ["O", 0.633, 0.0847, 0.5269], ["O", 0.7214, 0.8841, 0.9277], ["Hf", 0.0363, 0.9423, 0.822], ["O", 0.4225, 0.7118, 0.9272], ["O", 0.3627, 0.3659, 0.9893], ["O", 0.5298, 0.5491, 0.6629], ["O", 0.2832, 0.5972, 0.8514], ["O", 0.8576, 0.6957, 0.9055], ["O", 0.8026, 0.0912, 0.9378]]}, "structure_after_r2scan": {"lattice_angstrom": [[13.113, 0.0, 0.0], [0.0, 13.113, 0.0], [0.0, 0.0, 32.407]], "sites_fractional": [["In", 0.0332, 0.0319, 0.5065], ["In", 0.1113, 0.3143, 0.5237], ["In", 0.9576, 0.5128, 0.5265], ["In", 0.2502, 0.7655, 0.5], ["In", 0.4804, 0.0309, 0.5021], ["In", 0.7148, 0.215, 0.5081], ["In", 0.5181, 0.527, 0.5118], ["In", 0.7343, 0.7448, 0.4872], ["Sb", 0.0835, 0.395, 0.4456], ["Sb", 0.3473, 0.1563, 0.4603], ["Sb", 0.1295, 0.8935, 0.4516], ["Sb", 0.3705, 0.6204, 0.4583], ["Sb", 0.6174, 0.3724, 0.4619], ["Sb", 0.8695, 0.1195, 0.4598], ["Sb", 0.6031, 0.8892, 0.4531], ["Sb", 0.884, 0.6201, 0.4565], ["In", 0.9915, 0.2392, 0.4037], ["In", 0.2642, 0.0146, 0.4038], ["In", 0.0052, 0.7541, 0.4054], ["In", 0.2452, 0.4932, 0.4057], ["In", 0.4942, 0.2461, 0.407], ["In", 0.7471, 0.9982, 0.4053], ["In", 0.4946, 0.7456, 0.4054], ["In", 0.7481, 0.4947, 0.4076], ["Sb", 0.125, 0.125, 0.3541], ["Sb", 0.375, 0.375, 0.3541], ["Sb", 0.125, 0.625, 0.3541], ["Sb", 0.375, 0.875, 0.3541], ["Sb", 0.625, 0.125, 0.3541], ["Sb", 0.875, 0.375, 0.3541], ["Sb", 0.625, 0.625, 0.3541], ["Sb", 0.875, 0.875, 0.3541], ["In", 0.0, 0.0, 0.3035], ["In", 0.25, 0.25, 0.3035], ["In", 0.0, 0.5, 0.3035], ["In", 0.25, 0.75, 0.3035], ["In", 0.5, 0.0, 0.3035], ["In", 0.75, 0.25, 0.3035], ["In", 0.5, 0.5, 0.3035], ["In", 0.75, 0.75, 0.3035], ["Sb", 0.125, 0.375, 0.2529], ["Sb", 0.375, 0.125, 0.2529], ["Sb", 0.125, 0.875, 0.2529], ["Sb", 0.375, 0.625, 0.2529], ["Sb", 0.625, 0.375, 0.2529], ["Sb", 0.875, 0.125, 0.2529], ["Sb", 0.625, 0.875, 0.2529], ["Sb", 0.875, 0.625, 0.2529], ["In", 0.0, 0.25, 0.2023], ["In", 0.25, 0.0, 0.2023], ["In", 0.0, 0.75, 0.2023], ["In", 0.25, 0.5, 0.2023], ["In", 0.5, 0.25, 0.2023], ["In", 0.75, 0.0, 0.2023], ["In", 0.5, 0.75, 0.2023], ["In", 0.75, 0.5, 0.2023], ["Sb", 0.125, 0.125, 0.1517], ["Sb", 0.375, 0.375, 0.1517], ["Sb", 0.125, 0.625, 0.1517], ["Sb", 0.375, 0.875, 0.1517], ["Sb", 0.625, 0.125, 0.1517], ["Sb", 0.875, 0.375, 0.1517], ["Sb", 0.625, 0.625, 0.1517], ["Sb", 0.875, 0.875, 0.1517], ["In", 0.0039, 0.9958, 0.1017], ["In", 0.2524, 0.2449, 0.0987], ["In", 0.9937, 0.5055, 0.1022], ["In", 0.2574, 0.7435, 0.1025], ["In", 0.5035, 0.999, 0.0984], ["In", 0.7488, 0.2519, 0.0994], ["In", 0.5018, 0.5035, 0.1005], ["In", 0.7365, 0.761, 0.0992], ["Sb", 0.1097, 0.369, 0.0521], ["Sb", 0.3865, 0.1277, 0.0463], ["Sb", 0.1368, 0.8712, 0.0551], ["Sb", 0.3912, 0.6382, 0.0468], ["Sb", 0.6264, 0.3849, 0.0475], ["Sb", 0.8866, 0.129, 0.0525], ["Sb", 0.6232, 0.8855, 0.0386], ["Sb", 0.8622, 0.6268, 0.0534], ["In", 0.006, 0.2437, 0.9934], ["In", 0.2694, 0.979, 0.0025], ["In", 0.0008, 0.7513, 0.011], ["In", 0.2732, 0.4755, 0.0205], ["In", 0.5097, 0.2586, 0.9943], ["In", 0.7328, 0.0569, 0.9992], ["In", 0.4911, 0.7651, 0.9828], ["In", 0.7891, 0.4712, 0.9994], ["O", 0.9324, 0.8345, 0.8081], ["Hf", 0.2313, 0.1606, 0.7102], ["Hf", 0.8968, 0.6923, 0.8429], ["Hf", 0.3857, 0.8503, 0.5906], ["Hf", 0.1029, 0.8097, 0.5787], ["O", 0.045, 0.8445, 0.6347], ["O", 0.9764, 0.1039, 0.8254], ["Hf", 0.8469, 0.6794, 0.5931], ["Hf", 0.4193, 0.8588, 0.6941], ["O", 0.0749, 0.8056, 0.7288], ["O", 0.2069, 0.7376, 0.7887], ["Hf", 0.9522, 0.5827, 0.9274], ["Hf", 0.9962, 0.5208, 0.649], ["Hf", 0.8536, 0.0311, 0.6987], ["O", 0.488, 0.6207, 0.8276], ["O", 0.1256, 0.2105, 0.7515], ["Hf", 0.7493, 0.4759, 0.877], ["O", 0.8374, 0.583, 0.7976], ["O", 0.812, 0.1981, 0.7833], ["O", 0.8729, 0.8689, 0.7085], ["O", 0.1759, 0.6957, 0.6115], ["O", 0.2501, 0.0843, 0.5939], ["Hf", 0.1081, 0.1457, 0.5969], ["O", 0.388, 0.2066, 0.7451], ["O", 0.025, 0.6958, 0.8888], ["Hf", 0.6052, 0.2586, 0.6168], ["Hf", 0.8059, 0.5677, 0.7353], ["Hf", 0.7136, 0.3201, 0.7955], ["Hf", 0.143, 0.1015, 0.9283], ["O", 0.899, 0.5408, 0.8672], ["O", 0.5994, 0.5713, 0.7652], ["O", 0.0204, 0.6213, 0.9774], ["O", 0.7725, 0.9642, 0.7648], ["Hf", 0.637, 0.0135, 0.5779], ["Hf", 0.5047, 0.6327, 0.891], ["O", 0.7842, 0.99, 0.5739], ["O", 0.9148, 0.6872, 0.7357], ["Hf", 0.7622, 0.2604, 0.9414], ["O", 0.8525, 0.3241, 0.9832], ["O", 0.9521, 0.7914, 0.5666], ["O", 0.3565, 0.547, 0.7804], ["Hf", 0.0867, 0.3631, 0.7415], ["O", 0.0746, 0.2043, 0.8807], ["Hf", 0.155, 0.7036, 0.8494], ["O", 0.5021, 0.9876, 0.7026], ["O", 0.8353, 0.8209, 0.6312], ["Hf", 0.3868, 0.0936, 0.6138], ["O", 0.621, 0.0962, 0.6274], ["O", 0.4263, 0.9533, 0.8894], ["Hf", 0.5224, 0.3595, 0.8796], ["Hf", 0.602, 0.7081, 0.5674], ["Hf", 0.6998, 0.7576, 0.9018], ["O", 0.101, 0.4508, 0.8462], ["Hf", 0.9679, 0.7706, 0.6785], ["O", 0.6156, 0.65, 0.5089], ["O", 0.2034, 0.756, 0.9081], ["O", 0.4263, 0.6891, 0.7277], ["O", 0.1707, 0.0968, 0.9867], ["O", 0.7103, 0.9668, 0.6801], ["O", 0.8049, 0.0591, 0.857], ["O", 0.6664, 0.6065, 0.8686], ["O", 0.2975, 0.148, 0.9132], ["Hf", 0.6276, 0.6918, 0.8084], ["O", 0.6034, 0.6906, 0.9408], ["Hf", 0.4213, 0.5013, 0.6203], ["O", 0.1141, 0.479, 0.5306], ["Hf", 0.2042, 0.8885, 0.7457], ["O", 0.1345, 0.6943, 0.5344], ["Hf", 0.4963, 0.1831, 0.7902], ["O", 0.8922, 0.4853, 0.697], ["O", 0.5736, 0.7798, 0.8648], ["Hf", 0.8682, 0.3022, 0.5902], ["O", 0.1478, 0.2041, 0.6579], ["Hf", 0.3037, 0.2964, 0.9362], ["Hf", 0.6647, 0.5128, 0.6301], ["O", 0.2114, 0.4211, 0.7745], ["O", 0.956, 0.2817, 0.7195], ["O", 0.2599, 0.3351, 0.7052], ["O", 0.4633, 0.9914, 0.5662], ["O", 0.2619, 0.8201, 0.6921], ["O", 0.994, 0.1356, 0.947], ["O", 0.7103, 0.718, 0.7485], ["Hf", 0.4873, 0.9016, 0.8326], ["Hf", 0.1965, 0.3542, 0.6431], ["Hf", 0.97, 0.1817, 0.7721], ["O", 0.5488, 0.4019, 0.6191], ["Hf", 0.8336, 0.337, 0.6922], ["O", 0.1042, 0.1557, 0.5322], ["Hf", 0.0789, 0.6596, 0.751], ["O", 0.9327, 0.3761, 0.637], ["Hf", 0.7228, 0.0748, 0.8023], ["O", 0.3693, 0.8754, 0.9716], ["Hf", 0.4982, 0.4673, 0.7872], ["O", 0.461, 0.2703, 0.9287], ["Hf", 0.2407, 0.6842, 0.6676], ["O", 0.6572, 0.1956, 0.9831], ["Hf", 0.0953, 0.3508, 0.8949], ["O", 0.9927, 0.8478, 0.9619], ["O", 0.024, 0.5062, 0.7588], ["O", 0.1395, 0.9758, 0.7886], ["O", 0.5678, 0.7909, 0.6864], ["O", 0.1005, 0.4286, 0.6862], ["O", 0.4535, 0.2349, 0.8487], ["O", 0.3549, 0.3663, 0.6388], ["O", 0.1098, 0.8501, 0.8511], ["O", 0.3786, 0.7507, 0.638], ["O", 0.035, 0.6441, 0.8136], ["Hf", 0.4346, 0.1106, 0.8846], ["O", 0.1545, 0.2779, 0.9482], ["O", 0.6802, 0.6861, 0.6242], ["Hf", 0.6865, 0.8327, 0.6504], ["O", 0.6426, 0.1992, 0.8259], ["O", 0.8062, 0.5144, 0.9372], ["Hf", 0.6136, 0.0842, 0.6948], ["O", 0.2042, 0.949, 0.9279], ["O", 0.6302, 0.9752, 0.8394], ["O", 0.7483, 0.7514, 0.5516], ["O", 0.9248, 0.3617, 0.5402], ["O", 0.3644, 0.8021, 0.8443], ["O", 0.9737, 0.581, 0.5854], ["O", 0.3274, 0.536, 0.573], ["O", 0.8165, 0.3945, 0.8308], ["Hf", 0.9298, 0.132, 0.8875], ["O", 0.9586, 0.0556, 0.7406], ["O", 0.4887, 0.4897, 0.9069], ["O", 0.6078, 0.1077, 0.7577], ["O", 0.7729, 0.1661, 0.6944], ["O", 0.0733, 0.6455, 0.6808], ["O", 0.5425, 0.5634, 0.5776], ["O", 0.4784, 0.2063, 0.5916], ["Hf", 0.1817, 0.5711, 0.5704], ["O", 0.0168, 0.445, 0.9278], ["O", 0.0269, 0.995, 0.8899], ["O", 0.2163, 0.6182, 0.7272], ["O", 0.4714, 0.7726, 0.5526], ["O", 0.3939, 0.9494, 0.6396], ["O", 0.255, 0.8515, 0.5586], ["O", 0.135, 0.4842, 0.6172], ["O", 0.047, 0.9746, 0.5688], ["O", 0.4453, 0.0534, 0.8221], ["O", 0.8661, 0.2663, 0.8966], ["Hf", 0.2647, 0.4626, 0.8313], ["O", 0.253, 0.3791, 0.8888], ["O", 0.3532, 0.1683, 0.6668], ["O", 0.5587, 0.2325, 0.6787], ["O", 0.7641, 0.3986, 0.744], ["O", 0.4131, 0.416, 0.8356], ["O", 0.6707, 0.3584, 0.9094], ["O", 0.8958, 0.6484, 0.6515], ["O", 0.6985, 0.562, 0.6898], ["O", 0.6106, 0.8697, 0.6009], ["O", 0.9282, 0.0206, 0.6475], ["Hf", 0.9615, 0.4703, 0.8141], ["O", 0.3157, 0.5473, 0.6656], ["O", 0.7707, 0.5395, 0.5879], ["O", 0.5686, 0.1006, 0.9102], ["O", 0.6214, 0.4239, 0.8356], ["O", 0.7222, 0.2493, 0.5719], ["O", 0.9971, 0.3301, 0.7953], ["Hf", 0.08, 0.8552, 0.9147], ["O", 0.2282, 0.0162, 0.714], ["O", 0.4413, 0.4319, 0.7257], ["O", 0.7586, 0.7641, 0.8287], ["Hf", 0.2964, 0.4886, 0.7266], ["O", 0.1589, 0.2903, 0.5864], ["Hf", 0.3711, 0.7146, 0.7883], ["O", 0.3565, 0.8619, 0.7583], ["Hf", 0.9107, 0.9349, 0.5987], ["Hf", 0.6889, 0.0208, 0.8957], ["Hf", 0.3294, 0.843, 0.9114], ["O", 0.7336, 0.3588, 0.6415], ["Hf", 0.8227, 0.8212, 0.7631], ["O", 0.5263, 0.7946, 0.7884], ["Hf", 0.423, 0.2929, 0.6938], ["O", 0.9559, 0.1848, 0.5934], ["O", 0.5589, 0.325, 0.7732], ["Hf", 0.5668, 0.6469, 0.7083], ["O", 0.6211, 0.09, 0.5241], ["O", 0.7037, 0.8945, 0.9261], ["Hf", 0.0257, 0.956, 0.8231], ["O", 0.411, 0.7167, 0.926], ["O", 0.3478, 0.3656, 0.9871], ["O", 0.5227, 0.5734, 0.6581], ["O", 0.2679, 0.6014, 0.8507], ["O", 0.8422, 0.7079, 0.9025], ["O", 0.7864, 0.1024, 0.9353]]}, "definitions": "The barrier for holes is the channel's valence edge less the insulator's, and that for electrons is the insulator's conduction edge less the channel's. By our own rule, the glass's valence edge passes over one filled level for every 20 anions, which in oxides usually puts it 0.2 to 0.7 eV under the highest, and with nitrogen can put it further. Its conduction edge passes over up to as many empty levels that are spread over fewer than ten atoms.", "notes_on_the_results": {"caveats": ["The channel has next to no gap in this calculation, and any that the real one has would lower the barrier for electrons."]}, "run_times": ["r²SCAN and HSE06 on the channel's crystal in our DFT code (8 atoms): 59 s on 16 vCPUs (AMD EPYC).", "melt, quench and vibrations of the glass with PET-MAD, 6 runs (99 atoms): 858 to 1,550 s each on 4 vCPUs (AMD EPYC, Intel Xeon).", "r²SCAN relaxation of the glass in our DFT code, 6 runs (99 atoms): 121 to 575 s each on 16 vCPUs (AMD EPYC, Intel Xeon).", "levels of the glass in our DFT code, once with HSE06 and twice with dielectric-dependent PBE0, 6 runs (99 atoms): 457 to 883 s each on 16 vCPUs (AMD EPYC, Intel Xeon).", "melt and quench of the insulator on the channel with PET-MAD, 10 runs (274 atoms): 652 to 1,448 s each on 16 vCPUs (AMD EPYC, Intel Xeon).", "r²SCAN relaxation of the stack in our DFT code, 10 runs (274 atoms): 371 to 1,064 s each on 16 vCPUs (AMD EPYC)."]}